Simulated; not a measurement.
{"formula": "VIr3", "space_group": "Pm-3m", "property": "relaxed structure and formation energy", "method": {"name": "r²SCAN", "program": "dft", "known_error": "On alloys and other crystals with few anions or none in our tests, it missed measured formation enthalpies by 0.05 eV per atom and volumes by 1.5% on average."}, "notes": ["A learned potential took the relaxation's first steps, and DFT finished it. No distortion of lower symmetry was looked for, except any that an order of spins or orbitals brings, so the crystal may be unstable against one.", "The values with spin–orbit coupling rest on a further run, with no atom moved. All the others leave it out.", "The hull is built from a list of measured and predicted phases of these elements, in the same method. Most of those were relaxed by a learned potential and then loosely by DFT, which in a few left the potential's cell as it was.", "In our tests the cohesive energies of 22 transition metals missed by 0.4 eV per atom on average, and a compound carries its elements' errors in proportion.", "The states at the Fermi level are averaged over about 0.1 eV.", "The formation energy is relative to bcc V and fcc Ir.", "A real form can lie above another if it is made at high pressure or temperature. DFT can also misrank two forms, as r²SCAN puts rutile above anatase, and hcp Co above bcc."], "caution": "Some of these results are doubtful; see the notes after them.", "values": {"formation_energy_eV_per_atom": -0.535, "energy_above_hull_meV_per_atom": 19, "cohesive_energy_eV_per_atom": 7.05, "band_gap_eV": 0.0, "states_at_fermi_level_per_eV_per_atom": 0.44, "unenhanced_sommerfeld_coefficient_mJ_per_K2_per_mol_of_atoms": 1.05, "density_g_per_cm3": 18.85, "volume_Å3_per_atom": 13.82, "magnetic_order": "none", "formation_energy_with_spin_orbit_eV_per_atom": -0.533, "band_gap_with_spin_orbit_eV": 0.0, "states_at_fermi_level_with_spin_orbit_per_eV_per_atom": 0.46, "dimensions_of_bonding": 3, "is_polar": false, "nearest_neighbours_Å": {"V–Ir": 2.69}, "neighbours": {"V": "12 Ir at 2.69 Å [cuboctahedron]", "Ir": "4 V at 2.69 Å and 8 Ir at 2.69 Å [cuboctahedron]"}, "shortest_distances_of_other_pairs_Å": {"V–V": 3.81}, "lowest_mixture_of_other_formulas": [{"formula": "V3Ir7", "space_group": "C2/m", "share_of_atoms": 0.625, "formation_energy_eV_per_atom": -0.517, "structure_is_from": "Alexandria"}, {"formula": "VIr5", "space_group": "Cmmm", "share_of_atoms": 0.375, "formation_energy_eV_per_atom": -0.355, "structure_is_from": "Alexandria"}], "energy_above_that_mixture_meV_per_atom": -80}, "measured": ["Measured at an unlisted temperature: a = 3.810 Å (Giessen et al., Journal of the Less-Common Metals 13, 62, 1967; COD 1538096). The relaxed volume is 0.1% smaller.", "Measured: volume 13.83 Å³/atom (diffraction)."], "structure": {"cell": {"a": 3.809}, "sites": [["V", "1a", 0, 0, 0], ["Ir", "3c", 0, 0.5, 0.5]], "relaxed_in": "r²SCAN", "before_relaxation": {"source": "a measured one from the Crystallography Open Database", "space_group": "Pm-3m", "cell": {"a": 3.81}, "sites": [["V", "1a", 0, 0, 0], ["Ir", "3c", 0, 0.5, 0.5]]}}, "notes_on_the_results": {"notes": ["The crystal lies 19 meV per atom above another structure of this formula, one from the Materials Project in space group P6_3/mmc. That structure has a formation energy of −0.554 eV per atom and 13.8 Å³ per atom, and is listed with 8 atoms in its primitive cell. On its own mesh of k-points, that structure's gap is zero in r²SCAN.", "The relaxed crystal is itself among the listed phases, one from the Materials Project, and the Materials Project or the COD lists a sample in its space group.", "No lower state came from starting with parallel or opposed spins."]}, "run_times": {"relaxation_and_ground_state": ["r²SCAN single point, 10 runs: from 4 s (4 atoms, 686 k-points, light settings) to 38 s (8 atoms, 432 k-points, spin-polarised, light settings) on 4 vCPUs, summing to 2.6 min.", "r²SCAN relaxation, 2 runs (4 atoms): 27 s (686 k-points, 6 steps) and 53 s (4,000 k-points, 4 steps) on 4 vCPUs (Intel Xeon).", "r²SCAN single point with band energies (4 atoms, 864 k-points, bands at 140 k-points): 9 s on 4 vCPUs (Intel Xeon).", "r²SCAN single point with density of states (4 atoms, 2,916 k-points): 19 s on 4 vCPUs (Intel Xeon).", "r²SCAN+SOC single point with density of states (4 atoms, 2,916 k-points): 29 s on 16 vCPUs (AMD EPYC).", "Together these used 25 vCPU-minutes."]}}